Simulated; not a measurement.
{"formula": "NpI2Br2", "space_group": "P2/m", "property": "Mössbauer parameters", "of": {"nucleus": "237Np"}, "method": {"name": "r²SCAN+rVV10", "program": "dft", "known_error": "In our tests its isomer shifts missed 6 measured ones by 6 mm/s on average, of a range of 92."}, "notes": ["The parameters are for atoms at rest. They are calculated with harder PAW data than usual. Velocities are for the γ ray of 59.54 keV. The coupling is eQVzz, for the ground level's tabulated quadrupole moment Q of +3886 mb (Stone, IAEA, INDC(NDS)-0833, 2021).", "The isomer shift is against NpAl₂, from the density at the nucleus by a straight line that is fitted to the measured shifts of 6 sites. So few sites, of which only one is in a metal, make the known error itself unsure. The one of Np(VI) was missed by 16 mm/s when it was left out of the fit. We haven't compared this nucleus's calculated couplings with measured ones.", "Spin–orbit coupling is left out, which can move the gradients at and beside Np and I. In our tests it moved some heavy elements' by next to nothing, and Bi's in Bi₂Se₃ by over half.", "The gradients are those of the magnetic state, whose order, uneven filling of the orbitals or slight distortion can give a site a gradient or an asymmetry that the structure's symmetry forbids.", "The remaining notes are on the crystal's structure and ground state.", "A partly filled 5f shell has several states in r²SCAN, and a calculation can end in one that is up to 0.1 eV per atom above the lowest, with another gap and another ranking of the magnetic orders. An order of the 5f electrons can distort a crystal far more here than it really does: in our tests it strained a cubic one by 3.5%.", "The ground state's moments on neptunium are the spins alone, without the orbital moments that spin–orbit coupling brings. The real moments on neptunium, and their order, may be quite different, or they may vanish.", "r²SCAN puts the filled 5f levels of neptunium too high and the empty ones too low, so the real gap may be much wider than r²SCAN's, as it was by 1.5 to 2 eV in our tests of three dioxides.", "r²SCAN+rVV10 can choose the wrong magnetic order, or give one to a crystal that really has none."], "structure": {"cell": {"a": 6.64, "b": 4.28, "c": 6.891, "beta": 91.98}, "sites": [["Np", "1a", 0, 0, 0], ["I", "2m", 0.278, 0, 0.6863], ["Br", "2n", 0.2206, 0.5, 0.1799]], "relaxed_in": "r²SCAN+rVV10", "starting_structure": "a calculated one from the Alexandria database"}, "values": {"sites": {"Np": {"isomer_shift_mm_per_s": 3, "quadrupole_coupling_mm_per_s": null}}}, "ground_state": {"method": "r²SCAN+rVV10", "program": "dft", "energy_above_hull_meV_per_atom": 78, "magnetic_order": "antiferromagnetic"}, "notes_on_the_results": {"notes": ["At Np the calculation gives a quadrupole coupling eQVzz of +19.87 mm/s, from Vzz = +10.2 at 49° to its shortest bond (to Br) and η = 0.16, with Vzz in 10²¹ V/m².", "No quadrupole coupling is given as a value, since the f shell may be partly filled, and this calculation can't be relied on for which of its orbitals are filled.", "No hyperfine field is given, since at Np it usually comes mostly from the 5f electrons' orbital moment, which needs spin–orbit coupling.", "The remaining notes are on the crystal's structure and ground state.", "The crystal's relaxation began in space group Cmmm with 5 atoms in the primitive cell, and didn't keep that symmetry."]}, "run_times": {"this_property": ["r²SCAN+rVV10 single point with electric field gradients (10 atoms, 105 k-points, spin-polarised, 800 eV cutoff): 4.6 min on 16 vCPUs (Intel Xeon)."]}}